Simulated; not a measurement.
{"fragment": "HCOOH", "formula": "CH2O2", "covered_by": "O*, 10 in the cell, or 9.8 a nm²", "face": "Ru(0001)", "about": "Part of a network of reactions for the thermal atomic layer deposition of Ru on itself. The slab was cut from the crystal at rev-vdW-DF2's lattice (a = 2.711, c = 4.276 Å), and is 6.4 Å thick, with its lowest 50% of atoms held. In rev-vdW-DF2's tests of this slab with Cl, CO and an adatom, a finer k-mesh than the energies' moved an energy of adsorption by up to 0.01 eV (0.5%), a wider cell (where the site was the same) by 0.01 eV (0.6%), and more held layers by 0.07 eV (3.3%), where the percentages are of those energies' mean size.", "method": "Plane-wave PAW DFT in our DFT code. rev-vdW-DF2 made the structures and vibrations, from starts that learned potentials proposed, and r²SCAN+rVV10, optB88-vdW and RPBE are single points on those structures. optB88-vdW is close kin to rev-vdW-DF2, so their agreement shows little. RPBE has no dispersion, so it binds large fragments too weakly, to the slab and to each other. A star marks what is adsorbed. Energies are electronic, with no zero-point energy unless they say so. PET-MAD ran with D3 dispersion. The slab is Ru64, with its lowest 32 atoms held, in a cell of 1.02 nm² by 25 Å, with a dipole correction. Its k-mesh is 2×2 shifted for structures and 3×3 shifted for energies, which are extrapolated from a Gaussian smearing of 0.2 eV. Each energy had a search for lower electronic states. rev-vdW-DF2's also tested for a magnet, and the other methods have spin only where it found one. In a bond or a structure the slab's atoms are marked (s) and the layer's (l), and z is from the slab's highest atom under the layer alone. Atoms count as bonded within 1.22 times the sum of their covalent radii plus 0.1 Å, and hollows of different stacking aren't told apart. Wavenumbers are with the slab held still, so by the reduced mass the stretch of a bond to one of its atoms is too low, by up to about half where that atom is much the lighter. The layer is held still too, so the stretch of a heavy atom's bond to one of its light atoms can be several times too low. The layer's copies are spectators, and whatever the equation names is added to them. Every structure has that same count, which stay whole on the slab but are arranged anew, and its energy is taken against the layer alone, as its own search arranged it, which needn't be the lowest way. What is added can squeeze the spectators into the rest of a small cell, which can cost more than on a wide face at this coverage. Only a metal atom that is added, bare or in a complex, may bond to spectators, and not if one of its ligands is their like. Any other bond to one counts as another species, and so as another step. Whether such a layer would form, or last at a process's temperature, isn't tested here.", "the_layer_alone_in_rev-vdW-DF2": {"copies_by_their_bonds": {"O to 3 Ru": 10}}, "known_errors": ["Against 9 binding energies of H, O and small molecules on Ru, Rh and Ir, derived from measurements, the mean absolute error was 0.33 eV (29% of the mean size) in rev-vdW-DF2, 0.49 (43%) in r²SCAN+rVV10, 0.33 (29%) in optB88-vdW and 0.29 (25%) in RPBE. In rev-vdW-DF2, all of them were too strong. RPBE's error is mostly that of NH₃ and two alkanes, which it binds too weakly or not at all. In rev-vdW-DF2, 7 differences between them of over 0.2 eV (0.61 on average) were 25% off, and 100% had the right sign. So rev-vdW-DF2 missed our pass mark (0.2 eV and 25%, with differences under 50% off and 85% right in sign). Trends between faces are barely tested. No measured case had a halogen, a precursor or a large ligand, or was on Mo or a compound.", "That check is of clean faces. Among spectators only two values were checked, water's binding among O on Ru and CO's barrier to burning among O on Rh (with 0.44 of a layer, against the measured 0.5), and the mean absolute error was 0.18 eV (20% of the mean size) in rev-vdW-DF2, 0.33 (37%) in r²SCAN+rVV10, 0.18 (21%) in optB88-vdW and 0.27 (30%) in RPBE. These are too few for a pass.", "A lower arrangement may exist. A fragment that is no step's reactant has seldom had such a start.", "Of 161 random states and tops on covered faces, a search twice as long from another seed found one lower by over 0.1 eV for 29 (18%), by 1.12 eV at most, and only a higher one for 25. It found one for 1 of the 2 that had none.", "In 14 random cases with no spin in the narrower cells, VASP's r²SCAN+rVV10 gave the saddles' heights over their two ends within 0.008 eV of this program's on average (1.0% of their mean size), and 0.04 eV at worst."], "search": "The learned potential PET-MAD relaxed 72 starts, and then 32 changes to the lowest. Another learned potential relaxed the lowest again. DFT relaxed 6 of the proposed structures. The given state is from one that was taken from the path of a step.", "reaction": "HCOOH(g) → HCOOH*", "its_energy_eV": {"covered": {"rev-vdW-DF2": -0.92, "r²SCAN+rVV10": -1.21, "optB88-vdW": -0.97, "RPBE": -0.11, "range": "1.10 eV, 137% of their mean size (0.29 eV without RPBE)", "signs": "agree"}, "clean": {"rev-vdW-DF2": -0.84, "r²SCAN+rVV10": -1.02, "optB88-vdW": -0.86, "RPBE": -0.19}}, "rise_from_the_clean_face_eV": {"rev-vdW-DF2": -0.08, "r²SCAN+rVV10": -0.19, "optB88-vdW": -0.1, "RPBE": 0.07, "range": "0.26 eV, 236% of their mean size (0.11 eV without RPBE)", "signs": "differ, but only by RPBE's"}, "in_rev-vdW-DF2": {"bonded": "O to 1 Ru", "bonded_on_the_clean_face": "O to 1 Ru", "bonds_to_the_slab_Å": {"O1–Ru(s)": [2.15]}, "own_bonds_Å": {"O1–C2": 1.24, "C2–H3": 1.1, "C2–O4": 1.31, "O4–H5": 1.01}, "bader_charge_e": 0.04, "bader_charges_e": {"O1": -1.13, "C2": 1.58, "H3": 0.12, "O4": -1.08, "H5": 0.54}, "work_function_eV": {"the_layer_alone": 6.38, "with_it": 5.61}, "wavenumbers_cm-1": "75 84 106 145 251 267 643 716 990 1155 1310 1361 1615 3011 3073", "to_the_nearest_spectators_Å": ["H5–O(l) 2.78", "O1–O(l) 2.94", "O1–O(l) 3.09"], "structure_Å": "O1 0.00 0.00 2.01; C2 0.03 -0.71 3.02; H3 0.08 -0.25 4.01; O4 0.02 -2.02 3.07; H5 -0.02 -2.40 2.14; Ru(s) -0.04 -0.21 -0.13; O(l) -2.53 -1.76 1.15; O(l) 0.05 2.81 1.15; O(l) 2.69 1.37 1.34"}, "run_times": ["a search for a fragment's layers with the learned potential PET-MAD (82 atoms): 707 s on 16 vCPUs (AMD EPYC).", "anneals by molecular dynamics, and relaxations with a learned potential, and not DFT (74 atoms): 107 s on one shared H100.", "relaxations with a learned potential, and not DFT, 2 runs (74 to 79 atoms): 1 s each on one shared H100.", "rev-vdW-DF2 relaxation of a slab in our DFT code, 10 runs (74 to 79 atoms): 36 to 612 s each on 16 vCPUs (AMD EPYC, Intel Xeon).", "rev-vdW-DF2 single point on a slab in our DFT code, with a search for lower electronic states, 4 runs (74 to 79 atoms): 19 to 298 s each on 16 vCPUs (AMD EPYC).", "a search for a fragment's poses with the learned potential PET-MAD (69 atoms): 489 s on 16 vCPUs (AMD EPYC).", "a search for a fragment's poses among spectators with the learned potential PET-MAD (79 atoms): 262 s on 16 vCPUs (Intel Xeon).", "r²SCAN+rVV10 single point on a slab in our DFT code, with a search for lower electronic states, 2 runs (74 to 79 atoms): 116 to 247 s each on 16 vCPUs (AMD EPYC, Intel Xeon).", "optB88-vdW single point on a slab in our DFT code, with a search for lower electronic states, 2 runs (74 to 79 atoms): 38 to 91 s each on 16 vCPUs (AMD EPYC).", "RPBE single point on a slab in our DFT code, with a search for lower electronic states, 2 runs (74 to 79 atoms): 33 to 47 s each on 16 vCPUs (AMD EPYC).", "rev-vdW-DF2 force constants of an adsorbate by finite differences in our DFT code (79 atoms): 1,192 s on 16 vCPUs (Intel Xeon)."]}